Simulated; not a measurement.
{"formula": "BaMnPF", "space_group": "P4/nmm", "property": "Bader charges", "method": {"name": "r²SCAN, with Bader's analysis of the density", "program": "our DFT code", "known_error": "In our tests on over 100 crystals, our DFT code's and VASP's mean charges of an element differed by 0.01 e in the median, and by about 0.3 e at most, in perchlorates, where our DFT code's match a calculation with all the electrons."}, "notes": ["A Bader charge is not an oxidation state: in a salt it's usually smaller, and in an alloy it also counts how the atoms share the space.", "Our own script averages the atoms' charges, and gives any maximum of the density on a bond between two like atoms of a non-metal or metalloid to those atoms.", "The remaining notes are on the crystal's structure and ground state.", "r²SCAN can choose the wrong magnetic order, or give one to a crystal that really has none."], "caution": "The crystal's structure or ground state is in some doubt; see the notes after the results.", "values": {"mean_charges_e": {"Ba": 1.56, "Mn": 0.85, "P": -1.56, "F": -0.85}, "mean_basin_volumes_Å3": {"Ba": 24.7, "Mn": 13.5, "P": 29.7, "F": 14.8}}, "structure": {"origin_choice": 2, "cell": {"a": 4.166, "c": 9.522}, "sites": [["Ba", "2c", 0.25, 0.25, 0.3329], ["Mn", "2a", 0.75, 0.25, 0], ["P", "2c", 0.25, 0.25, 0.8593], ["F", "2b", 0.75, 0.25, 0.5]], "relaxed_in": "r²SCAN", "starting_structure": "a measured one from the Crystallography Open Database"}, "ground_state": {"method": "r²SCAN", "program": "our DFT code", "energy_above_hull_meV_per_atom": 0, "magnetic_order": "antiferromagnetic"}, "notes_on_the_results": {"notes": ["The remaining notes are on the crystal's structure and ground state.", "Without a U, the gap in r²SCAN of a compound with moments on an open d shell can be several times too narrow."]}, "run_times": {"this_property": ["Our DFT code, r²SCAN single point with Bader charges (8 atoms, 256 k-points, spin-polarised): 54 s on 4 vCPUs (AMD EPYC)."]}}